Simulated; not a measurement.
{"formula": "BaGa2Si2O8", "space_group": "C2/c", "property": "orbital make-up of the electronic states", "method": {"name": "r²SCAN, with Löwdin's projections of the states", "program": "our DFT code", "known_error": "In our tests on 61 crystals, our DFT code and VASP agreed within 0.05 eV on a centre and 1 point on a share nine times in ten, but another choice of orbitals often changes a share by 10 to 60% of itself, and typically moves a centre by 0.1 eV, or by 0.3 for an early metal's d and 0.7 for a metal's p."}, "notes": ["Our DFT code projects the states on free atoms' orbitals, made orthogonal by Löwdin's method, and our own script averages over energy, so counts and shares are approximate.", "A shell's centre is the mean energy of the middle 80% of its filled states, over all its element's atoms, and its marks are the means around their 10% and 90% points. Its count includes its share of the bonds, so a formally empty shell has one too.", "What a shell has below the lowest energy that is counted, as in the 2s bands of N, O and F, is left out, so its count can be short.", "Energies are from the valence-band top, and states are counted down to −12 eV, or −17 for Ba 5p and Ga 4s. A shell may have gaps between its marks, so its centre is a mean and needn't be a level. Weight in a distant band can pull a mark far out, and the centre too.", "The shares of the highest filled and the lowest empty state are means over any states that are degenerate with them. Those within 0.3 eV can differ, since a flatter band nearby can outweigh that state.", "The empty d shell of Ba is projected on for the shares, and not for the counts.", "The d shell of Ba is wide enough to take in part of the neighbours' states, so its weight in the filled states can be too high.", "These states are calculated without spin–orbit coupling, which would split Ba 5p.", "The remaining notes are on the crystal's structure and ground state.", "A real form can lie above another if it is made at high pressure or temperature. DFT can also misrank two forms, as r²SCAN puts rutile above anatase, and hcp Co above bcc.", "The gap in r²SCAN is typically 20 to 30% too narrow, by our tests."], "caution": "Some of these results are doubtful; see the notes after them.", "structure": {"cell": {"a": 13.497, "b": 13.243, "c": 8.75, "beta": 100.86}, "sites": [["Ba", "8f", 0.1861, 0.2499, 0.2157], ["Ga", "8f", 0.0762, 0.1239, 0.534], ["Ga", "8f", 0.1301, 0.434, 0.886], ["Si", "8f", 0.0766, 0.3621, 0.5204], ["Si", "8f", 0.1444, 0.0706, 0.9046], ["O", "8f", 0.0447, 0.3676, 0.9917], ["O", "8f", 0.0604, 0.1172, 0.9967], ["O", "8f", 0.1072, 0.2496, 0.4689], ["O", "8f", 0.1159, 0.4308, 0.3894], ["O", "8f", 0.1353, 0.051, 0.3984], ["O", "8f", 0.1376, 0.3838, 0.6951], ["O", "8f", 0.1425, 0.1187, 0.7341], ["O", "8f", 0.2499, 0.1159, 0.0043]], "relaxed_in": "r²SCAN", "starting_structure": "a measured one from the Crystallography Open Database"}, "values": {"filled_shells": {"Ba 5p": {"electrons_per_atom": 5.9, "centre_eV": -10.06, "lower_mark_eV": -10.1, "upper_mark_eV": -9.5}, "Ga 4s": {"electrons_per_atom": 0.5, "centre_eV": -6.05, "lower_mark_eV": -7.3, "upper_mark_eV": -3.3}, "Ga 4p": {"electrons_per_atom": 0.8, "centre_eV": -3.44, "lower_mark_eV": -5.5, "upper_mark_eV": -1.5}, "Si 3p": {"electrons_per_atom": 0.9, "centre_eV": -3.5, "lower_mark_eV": -5.3, "upper_mark_eV": -1.7}, "O 2p": {"electrons_per_atom": 5.1, "centre_eV": -2.06, "lower_mark_eV": -5.3, "upper_mark_eV": -0.3}}, "shares_within_0.3_eV_of_the_valence_band_top_percent": {"O 2p": 97, "Ba 5d": 1, "the rest": 2}, "shares_within_0.3_eV_of_the_conduction_band_bottom_percent": {"Ga 4s": 19, "O 2p": 6, "Ga 4p": 4, "Ba 5d": 1, "Si 3p": 1, "the rest": 69}, "shares_of_the_highest_filled_state_percent": {"O 2p": 98, "the rest": 1}, "shares_of_the_lowest_empty_state_percent": {"Ga 4s": 19, "O 2p": 4, "Ga 4p": 2, "Ba 5d": 1, "the rest": 74}}, "ground_state": {"method": "r²SCAN", "program": "our DFT code", "energy_above_hull_meV_per_atom": 10, "magnetic_order": "none"}, "notes_on_the_results": {"notes": ["The highest energy at which Ba 5p holds most of the states is −9.97 eV, and the next band begins 2.20 eV above that.", "The rest of the states lies in shells that aren't named, such as most elements' outer s, or in no orbital, as between the atoms. At the conduction-band bottom it is so large that the named shells are a poor description. Most metals' empty p shells aren't projected on, so their neighbours' counts and shares take in part of that weight.", "The remaining notes are on the crystal's structure and ground state.", "The crystal lies 10 meV per atom above another structure of this formula, one built by analogy with a form of BaAl₂Si₂O₈, in space group P2_1/c."]}, "run_times": {"this_property": ["Our DFT code, r²SCAN single point with density of states, 2 runs (52 atoms, 3×3×3 k-mesh, 252-point k-mesh for the density of states): 5.0 to 9.0 min each on 16 vCPUs (AMD EPYC).", "Of these, the runs added for the analysis of the shells (methods run: r²SCAN) used 80 vCPU-minutes.", "Of these, the runs added for the analysis of the band edges (methods run: r²SCAN) used 2.4 vCPU-hours.", "A calculation may also rest on runs that weren't added for it."]}}